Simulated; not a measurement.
{"material": "amorphous Lu₂O₃ on monolayer WSe₂", "family": "amorphous insulators on monolayer channels", "design": {"channel": "WSe2", "host": "Lu", "guest": null, "share": 0.2, "nitrogen": 0}, "what": "one periodic stack of amorphous Lu₂O₃ and monolayer WSe₂, with two interfaces", "formula": "Lu48W12H8O76Se24", "method": "A stack is periodic, with one perfect trigonal prismatic sheet of 12 formula units between the two faces of a film of the insulator. The film was melted and quenched alone by the learned potential PET-MAD, with every mass set to 25 u, and four hydrogens on each face, which extra anions balance (two H₂O in an oxide). Restraints kept it within 21 Å, the anions apart, and each hydrogen on an anion near its face. That potential, with D3's dispersion, laid the sheet on the film and set the stack's height. Then r²SCAN+rVV10 relaxed its atoms for up to about eight steps at Γ, and r²SCAN at one other k-point lined up the sheet and the film's middle by the potentials at their atoms. The insulator's edges are medians over 6 cells of the glass alone, which PET-MAD quenched and r²SCAN relaxed. They are from PBE0 with 1/ε∞ of exact exchange, in one snapshot of PET-MAD's zero-point and 300 K vibrations. The sheet is cut from the 2H crystal, as r²SCAN+rVV10 relaxes that. Its edges are the free sheet's in HSE06, each moved as spin–orbit coupling moves r²SCAN's. The code is our DFT code, but for the crystal, the spin–orbit shifts and the glass's ε∞, which are VASP's.", "check_against_measurements": {"summary": "This method failed its check, against 20 barriers for holes by photoemission on MoS₂ and WS₂ of one or more layers. A change of insulator was 1.31 eV off (root mean square), where 0.5 was allowed and predicting no change gives 1.28. The values were 1.0 eV off, and the worst, one each of TiO₂ and ZnO, 2.5 eV. Three changes of channel on silica were 0.95 eV off, against 0.57. Six conduction edges by internal photoemission were from 0.4 eV too low to 1.4 eV too high. These figures are from before hydrogen was tethered to the anions in the melt. The channel's gap, which the barrier for electrons subtracts, is unchecked, as are the density, the permittivity and the bonds.", "properties": {}}, "caveats": ["The barriers rest on the dipoles of the film's faces, which the potential and the assumed amount of hydrogen set, and the standard errors leave that out. The potential feels no long-range field, and nothing keeps a film unpolarised. So a stack's barriers are for the film's middle, between faces whose own can differ by 2 eV. An insulator that is grown on a sheet may meet it quite differently, and its screening of the sheet's gap isn't included.", "A stack has a gap if r²SCAN gives it over 0.3 eV at its one k-point. The others are averaged in, and the mean is unsound if they are the majority.", "By our own rule, a cell is partly crystallised if its cations' strongest Bragg peak is over half a perfect crystal's. Glassy ones have 0.15 to 0.4 of it, and some lie between.", "The hybrid's gaps of these glasses can miss those of real films by about 2 eV either way. Silica's is 9.9 eV against a measured 8.9 (Afanas'ev and Stesmans, 2000).", "The quick quench leaves defects in some films, such as molecules of water, or silicon with under four anions."], "this_stack": {"electron_barrier_ev": 2.448, "hole_barrier_ev": 1.283, "r2scan_gap_at_one_k_point_ev": 1.642}, "mean_of_all_stacks": {"electron_barrier_ev": 2.285, "hole_barrier_ev": 1.447, "percent_with_a_gap": 100.0}, "partly_crystallised": false, "strongest_bragg_peak_of_the_cations": 0.374, "closest_pair_across_without_hydrogen": {"atoms": "Se–O", "angstrom": 2.76}, "hydrogens_on_no_anion": 0, "oxygens_with_two_or_more_hydrogens": 0, "quench_ps": 15.3, "structure_from_learned_potential": {"lattice_angstrom": [[11.424, 0.0, 0.0], [-5.712, 9.894, 0.0], [0.0, 0.0, 24.115]], "sites_fractional": [["W", 0.186, 0.6466, 0.0668], ["Se", 0.8507, 0.3137, 0.9963], ["Se", 0.8524, 0.3163, 0.1351], ["W", 0.3532, 0.9839, 0.0685], ["Se", 0.0197, 0.6489, 0.9969], ["Se", 0.018, 0.646, 0.1321], ["W", 0.186, 0.149, 0.0664], ["Se", 0.8503, 0.8154, 0.9993], ["Se", 0.851, 0.814, 0.1336], ["W", 0.3509, 0.4817, 0.0674], ["Se", 0.0189, 0.1484, 0.9972], ["Se", 0.0207, 0.1522, 0.1344], ["W", 0.5196, 0.8141, 0.0689], ["Se", 0.1864, 0.4822, 0.997], ["Se", 0.1839, 0.4808, 0.1363], ["W", 0.5179, 0.3151, 0.0667], ["Se", 0.1881, 0.9822, 0.998], ["Se", 0.1842, 0.9818, 0.1366], ["W", 0.6816, 0.645, 0.0672], ["Se", 0.3516, 0.3161, 0.9976], ["Se", 0.3509, 0.3145, 0.1363], ["W", 0.852, 0.9848, 0.0669], ["Se", 0.5167, 0.648, 0.9988], ["Se", 0.5179, 0.6465, 0.1374], ["W", 0.6846, 0.1498, 0.0667], ["Se", 0.355, 0.8165, 0.0018], ["Se", 0.351, 0.8143, 0.137], ["W", 0.8498, 0.4797, 0.0651], ["Se", 0.5174, 0.1484, 0.9979], ["Se", 0.5194, 0.1507, 0.1366], ["W", 0.0205, 0.8159, 0.0662], ["Se", 0.6832, 0.4813, 0.9969], ["Se", 0.6855, 0.4801, 0.1356], ["W", 0.0189, 0.3167, 0.0658], ["Se", 0.6831, 0.9808, 0.9983], ["Se", 0.6855, 0.9846, 0.1359], ["O", 0.4487, 0.7633, 0.8083], ["Lu", 0.1794, 0.8488, 0.2908], ["Lu", 0.6162, 0.6195, 0.3531], ["Lu", 0.4886, 0.5246, 0.4771], ["O", 0.6114, 0.3283, 0.3339], ["Lu", 0.7749, 0.4539, 0.2821], ["O", 0.2902, 0.4824, 0.8476], ["O", 0.2404, 0.6984, 0.7329], ["O", 0.8938, 0.4799, 0.3535], ["O", 0.6725, 0.9634, 0.4884], ["Lu", 0.469, 0.1689, 0.5134], ["O", 0.3087, 0.0095, 0.7699], ["O", 0.256, 0.2578, 0.3203], ["Lu", 0.7721, 0.4065, 0.7111], ["O", 0.18, 0.9331, 0.6614], ["Lu", 0.3378, 0.6053, 0.5959], ["O", 0.8537, 0.0864, 0.8418], ["O", 0.0066, 0.4823, 0.8389], ["Lu", 0.4656, 0.4131, 0.7076], ["O", 0.8789, 0.5103, 0.4765], ["O", 0.667, 0.68, 0.5225], ["O", 0.8344, 0.6017, 0.5768], ["Lu", 0.7264, 0.4275, 0.4116], ["O", 0.2617, 0.7157, 0.2782], ["Lu", 0.4156, 0.7765, 0.3457], ["O", 0.4255, 0.5992, 0.3238], ["Lu", 0.8335, 0.4249, 0.5584], ["O", 0.3633, 0.9636, 0.3355], ["O", 0.7458, 0.2298, 0.4137], ["Lu", 0.458, 0.7907, 0.4833], ["O", 0.6325, 0.7709, 0.878], ["Lu", 0.1057, 0.0751, 0.7016], ["Lu", 0.2204, 0.6368, 0.8288], ["O", 0.9691, 0.1231, 0.6701], ["O", 0.7203, 0.7824, 0.638], ["O", 0.9169, 0.1027, 0.3543], ["Lu", 0.6428, 0.9452, 0.8341], ["O", 0.4972, 0.3698, 0.5316], ["O", 0.8778, 0.994, 0.2366], ["O", 0.1145, 0.7664, 0.8234], ["O", 0.5363, 0.9789, 0.6772], ["Lu", 0.8499, 0.7953, 0.2588], ["O", 0.9678, 0.3555, 0.5345], ["O", 0.7471, 0.3966, 0.8037], ["O", 0.1441, 0.2599, 0.556], ["O", 0.5523, 0.2675, 0.7175], ["Lu", 0.7658, 0.0651, 0.6921], ["O", 0.0468, 0.9349, 0.2939], ["O", 0.6783, 0.5318, 0.6858], ["Lu", 0.1277, 0.8191, 0.7393], ["O", 0.5111, 0.8004, 0.5744], ["O", 0.7015, 0.5909, 0.2776], ["Lu", 0.7457, 0.7396, 0.7213], ["O", 0.0719, 0.3366, 0.2937], ["Lu", 0.4944, 0.5956, 0.8204], ["O", 0.9678, 0.6763, 0.2553], ["O", 0.9538, 0.6074, 0.7311], ["Lu", 0.2732, 0.9257, 0.4281], ["O", 0.3299, 0.5686, 0.5107], ["O", 0.973, 0.1737, 0.4642], ["O", 0.8188, 0.2436, 0.7348], ["O", 0.6674, 0.2237, 0.5402], ["O", 0.0993, 0.7952, 0.4851], ["Lu", 0.8783, 0.7172, 0.4992], ["O", 0.8967, 0.7793, 0.8681], ["Lu", 0.6516, 0.5872, 0.6021], ["O", 0.3101, 0.8188, 0.8852], ["Lu", 0.9208, 0.2954, 0.3553], ["Lu", 0.5722, 0.1257, 0.3526], ["Lu", 0.9676, 0.9904, 0.8248], ["O", 0.2554, 0.0941, 0.5303], ["O", 0.6264, 0.1207, 0.8331], ["O", 0.1267, 0.0511, 0.8776], ["Lu", 0.3534, 0.2415, 0.3897], ["Lu", 0.2633, 0.2696, 0.8446], ["Lu", 0.0497, 0.1369, 0.2902], ["O", 0.3919, 0.1849, 0.8699], ["O", 0.2872, 0.3634, 0.4319], ["O", 0.9657, 0.8823, 0.7461], ["Lu", 0.9088, 0.6003, 0.8217], ["O", 0.3082, 0.2186, 0.6714], ["Lu", 0.3989, 0.0786, 0.6864], ["Lu", 0.5384, 0.2417, 0.8085], ["O", 0.6897, 0.8993, 0.7502], ["Lu", 0.5568, 0.0042, 0.5861], ["O", 0.7819, 0.8213, 0.3378], ["Lu", 0.7516, 0.9419, 0.4022], ["O", 0.7582, 0.2386, 0.2861], ["O", 0.7731, 0.0786, 0.5969], ["O", 0.8987, 0.4083, 0.6401], ["O", 0.5515, 0.7183, 0.4218], ["O", 0.8878, 0.897, 0.451], ["O", 0.3955, 0.9398, 0.5098], ["Lu", 0.2105, 0.8941, 0.5705], ["Lu", 0.7994, 0.1776, 0.4911], ["Lu", 0.0037, 0.2804, 0.6127], ["O", 0.4449, 0.3839, 0.7951], ["O", 0.9561, 0.9087, 0.5534], ["Lu", 0.2579, 0.9738, 0.8586], ["Lu", 0.7575, 0.8869, 0.5607], ["Lu", 0.2435, 0.4288, 0.3467], ["O", 0.1698, 0.4586, 0.6449], ["O", 0.3016, 0.7468, 0.4196], ["O", 0.4205, 0.0794, 0.5994], ["Lu", 0.8465, 0.2718, 0.8206], ["O", 0.1046, 0.7812, 0.3688], ["O", 0.8181, 0.6497, 0.4073], ["Lu", 0.0675, 0.0605, 0.4917], ["Lu", 0.9713, 0.8607, 0.3806], ["Lu", 0.3206, 0.2744, 0.5863], ["O", 0.1258, 0.1639, 0.7799], ["O", 0.4333, 0.483, 0.6199], ["O", 0.4565, 0.1403, 0.4254], ["O", 0.0965, 0.448, 0.4046], ["O", 0.5988, 0.9543, 0.3564], ["Lu", 0.1356, 0.376, 0.4825], ["O", 0.1681, 0.043, 0.4137], ["Lu", 0.0509, 0.6099, 0.4195], ["Lu", 0.4605, 0.7817, 0.7233], ["O", 0.7133, 0.6344, 0.8028], ["O", 0.5447, 0.4469, 0.4102], ["Lu", 0.091, 0.5808, 0.667], ["O", 0.5048, 0.6206, 0.7298], ["O", 0.215, 0.7128, 0.6038], ["H", 0.2309, 0.6345, 0.2568], ["H", 0.7777, 0.1893, 0.2589], ["H", 0.9901, 0.662, 0.218], ["H", 0.8125, 0.0076, 0.2169], ["H", 0.3862, 0.8319, 0.9068], ["H", 0.757, 0.6962, 0.8341], ["H", 0.9398, 0.8071, 0.9037], ["H", 0.7053, 0.7726, 0.8988]]}, "structure_after_r2scan": {"lattice_angstrom": [[11.424, 0.0, 0.0], [-5.712, 9.894, 0.0], [0.0, 0.0, 24.115]], "sites_fractional": [["W", 0.2453, 0.6459, 0.0671], ["Se", 0.9119, 0.3139, 0.9972], ["Se", 0.9092, 0.3124, 0.136], ["W", 0.4115, 0.9804, 0.0671], ["Se", 0.0784, 0.6467, 0.9974], ["Se", 0.0789, 0.6452, 0.1351], ["W", 0.2434, 0.1471, 0.0677], ["Se", 0.9107, 0.814, 0.9999], ["Se", 0.9111, 0.8156, 0.1352], ["W", 0.4106, 0.4798, 0.0687], ["Se", 0.0783, 0.1486, 0.9977], ["Se", 0.0775, 0.1476, 0.1374], ["W", 0.5792, 0.8125, 0.0672], ["Se", 0.2452, 0.4795, 0.9981], ["Se", 0.2438, 0.4801, 0.1376], ["W", 0.5764, 0.3126, 0.0672], ["Se", 0.2443, 0.981, 0.9983], ["Se", 0.2449, 0.9798, 0.137], ["W", 0.7424, 0.6447, 0.0681], ["Se", 0.4095, 0.314, 0.9983], ["Se", 0.4106, 0.3126, 0.1374], ["W", 0.9111, 0.9839, 0.0672], ["Se", 0.5769, 0.6438, 0.9987], ["Se", 0.5779, 0.6472, 0.138], ["W", 0.7424, 0.1472, 0.0658], ["Se", 0.4142, 0.813, 0.9993], ["Se", 0.4124, 0.8133, 0.1365], ["W", 0.9106, 0.4797, 0.0666], ["Se", 0.5755, 0.147, 0.9967], ["Se", 0.5773, 0.1465, 0.1363], ["W", 0.0792, 0.8133, 0.0673], ["Se", 0.7435, 0.4801, 0.9978], ["Se", 0.7441, 0.4779, 0.1369], ["W", 0.0782, 0.3139, 0.0677], ["Se", 0.7439, 0.98, 0.9968], ["Se", 0.7422, 0.9824, 0.1347], ["O", 0.4248, 0.7659, 0.8094], ["Lu", 0.1711, 0.848, 0.2917], ["Lu", 0.6042, 0.6187, 0.3502], ["Lu", 0.4736, 0.5248, 0.4751], ["O", 0.6018, 0.3289, 0.3321], ["Lu", 0.7676, 0.4537, 0.282], ["O", 0.2687, 0.4819, 0.8491], ["O", 0.2158, 0.6973, 0.7347], ["O", 0.8833, 0.4815, 0.354], ["O", 0.6579, 0.9616, 0.4874], ["Lu", 0.4556, 0.1736, 0.5126], ["O", 0.2962, 0.0108, 0.772], ["O", 0.2458, 0.2583, 0.3187], ["Lu", 0.7524, 0.409, 0.7108], ["O", 0.1615, 0.934, 0.6625], ["Lu", 0.3216, 0.6042, 0.5954], ["O", 0.8347, 0.0868, 0.8419], ["O", 0.9834, 0.4846, 0.8405], ["Lu", 0.445, 0.4144, 0.7073], ["O", 0.8657, 0.5116, 0.4758], ["O", 0.6487, 0.6833, 0.5213], ["O", 0.8153, 0.6016, 0.5755], ["Lu", 0.7134, 0.4285, 0.411], ["O", 0.2591, 0.7211, 0.2764], ["Lu", 0.4081, 0.7767, 0.3469], ["O", 0.4126, 0.5978, 0.321], ["Lu", 0.8168, 0.4249, 0.5578], ["O", 0.3521, 0.9639, 0.3367], ["O", 0.7322, 0.2284, 0.4126], ["Lu", 0.4437, 0.7911, 0.4841], ["O", 0.6103, 0.7719, 0.8784], ["Lu", 0.0849, 0.0757, 0.7008], ["Lu", 0.1956, 0.6376, 0.8297], ["O", 0.9487, 0.1258, 0.6712], ["O", 0.7016, 0.7807, 0.6367], ["O", 0.9033, 0.0999, 0.3526], ["Lu", 0.6233, 0.9465, 0.8329], ["O", 0.484, 0.3756, 0.5316], ["O", 0.8611, 0.9917, 0.2357], ["O", 0.0923, 0.7681, 0.8253], ["O", 0.515, 0.98, 0.6778], ["Lu", 0.8437, 0.7945, 0.257], ["O", 0.9532, 0.3573, 0.5342], ["O", 0.7254, 0.3964, 0.8037], ["O", 0.1277, 0.2605, 0.5564], ["O", 0.5319, 0.2696, 0.7176], ["Lu", 0.7448, 0.0669, 0.6922], ["O", 0.039, 0.9348, 0.2918], ["O", 0.6575, 0.5333, 0.6856], ["Lu", 0.1075, 0.8212, 0.7404], ["O", 0.491, 0.8002, 0.5753], ["O", 0.6938, 0.5911, 0.275], ["Lu", 0.7255, 0.7408, 0.7198], ["O", 0.0592, 0.3353, 0.293], ["Lu", 0.4718, 0.5969, 0.8201], ["O", 0.9621, 0.676, 0.2516], ["O", 0.9319, 0.6096, 0.7319], ["Lu", 0.2613, 0.9274, 0.4288], ["O", 0.3158, 0.5676, 0.5102], ["O", 0.9577, 0.1755, 0.4626], ["O", 0.7968, 0.2439, 0.7356], ["O", 0.6517, 0.2243, 0.5399], ["O", 0.0845, 0.7958, 0.4852], ["Lu", 0.8627, 0.7166, 0.4981], ["O", 0.8694, 0.7778, 0.8692], ["Lu", 0.631, 0.5839, 0.6002], ["O", 0.2801, 0.8094, 0.8926], ["Lu", 0.9099, 0.2948, 0.3562], ["Lu", 0.561, 0.1266, 0.3516], ["Lu", 0.9476, 0.9892, 0.8244], ["O", 0.2411, 0.0965, 0.5282], ["O", 0.6066, 0.1221, 0.8359], ["O", 0.1046, 0.0423, 0.8791], ["Lu", 0.3385, 0.2402, 0.3891], ["Lu", 0.2441, 0.2701, 0.844], ["Lu", 0.039, 0.1356, 0.2903], ["O", 0.3731, 0.187, 0.8719], ["O", 0.2722, 0.3618, 0.4311], ["O", 0.9439, 0.8825, 0.746], ["Lu", 0.8834, 0.602, 0.8216], ["O", 0.2875, 0.2192, 0.6718], ["Lu", 0.3802, 0.0792, 0.6865], ["Lu", 0.5161, 0.2403, 0.8081], ["O", 0.6692, 0.8996, 0.7498], ["Lu", 0.5374, 0.0045, 0.5864], ["O", 0.7708, 0.821, 0.3349], ["Lu", 0.7362, 0.9392, 0.4013], ["O", 0.7528, 0.2428, 0.2841], ["O", 0.7542, 0.079, 0.597], ["O", 0.8802, 0.4088, 0.6406], ["O", 0.536, 0.7228, 0.4177], ["O", 0.874, 0.8968, 0.4498], ["O", 0.3814, 0.9419, 0.51], ["Lu", 0.1914, 0.8955, 0.5699], ["Lu", 0.783, 0.1759, 0.4907], ["Lu", 0.9874, 0.2824, 0.6126], ["O", 0.4232, 0.3849, 0.7956], ["O", 0.9424, 0.9096, 0.5528], ["Lu", 0.2422, 0.973, 0.8603], ["Lu", 0.7441, 0.8886, 0.5608], ["Lu", 0.2317, 0.429, 0.3457], ["O", 0.1515, 0.4615, 0.6458], ["O", 0.2893, 0.7487, 0.4199], ["O", 0.4035, 0.0855, 0.5993], ["Lu", 0.8254, 0.2735, 0.821], ["O", 0.0913, 0.78, 0.3685], ["O", 0.8018, 0.6497, 0.4065], ["Lu", 0.0521, 0.0612, 0.4902], ["Lu", 0.9578, 0.8601, 0.3794], ["Lu", 0.3038, 0.2728, 0.5861], ["O", 0.1075, 0.1606, 0.7803], ["O", 0.4131, 0.4815, 0.6205], ["O", 0.4457, 0.1425, 0.4247], ["O", 0.0855, 0.4494, 0.4039], ["O", 0.5918, 0.9569, 0.3503], ["Lu", 0.1214, 0.3768, 0.4824], ["O", 0.1539, 0.0426, 0.4127], ["Lu", 0.04, 0.6111, 0.4197], ["Lu", 0.4358, 0.783, 0.7238], ["O", 0.6887, 0.633, 0.8019], ["O", 0.5303, 0.4472, 0.408], ["Lu", 0.0733, 0.5839, 0.6666], ["O", 0.4807, 0.6224, 0.7299], ["O", 0.1992, 0.7161, 0.6039], ["H", 0.2334, 0.6384, 0.2569], ["H", 0.7819, 0.2016, 0.2566], ["H", 0.9926, 0.654, 0.2179], ["H", 0.783, 0.9935, 0.2499], ["H", 0.3652, 0.825, 0.9068], ["H", 0.7307, 0.6982, 0.8318], ["H", 0.9362, 0.8183, 0.898], ["H", 0.6889, 0.7748, 0.8949]]}, "definitions": "The barrier for holes is the channel's valence edge less the insulator's, and that for electrons is the insulator's conduction edge less the channel's. By our own rule, the glass's valence edge passes over one filled level for every 20 anions, which in oxides usually puts it 0.2 to 0.7 eV under the highest, and with nitrogen can put it further. Its conduction edge passes over up to as many empty levels that are spread over fewer than ten atoms.", "run_times": ["r²SCAN and HSE06 on the channel in our DFT code, 2 runs (3 to 12 atoms): 24 to 45 s each on 16 vCPUs (AMD EPYC, Intel Xeon).", "melt, quench and vibrations of the glass with PET-MAD, 6 runs (100 atoms): 776 to 1,995 s each on 4 vCPUs (AMD EPYC, Intel Xeon).", "r²SCAN relaxation of the glass in our DFT code, 6 runs (100 atoms): 135 to 831 s each on 16 vCPUs (AMD EPYC).", "levels of the glass in our DFT code, once with HSE06 and twice with dielectric-dependent PBE0, 6 runs (100 atoms): 531 to 915 s each on 16 vCPUs (AMD EPYC, Intel Xeon).", "melt and quench of the film with PET-MAD, 16 runs (132 atoms): 751 to 2,851 s each on 4 vCPUs (AMD EPYC, Intel Xeon).", "relaxation of the sheet on the film with PET-MAD and D3, 16 runs (168 atoms): 379 to 707 s each on 4 vCPUs (AMD EPYC).", "r²SCAN+rVV10 relaxation of the stack in our DFT code, 16 runs (168 atoms): 121 to 255 s each on 16 vCPUs (AMD EPYC, Intel Xeon)."]}